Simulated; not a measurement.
{"formula": "U2Mo", "space_group": "Fmmm", "property": "magnetic ground state among collinear orders", "method": {"name": "r²SCAN", "program": "dft", "known_error": "On compounds of Ce, Yb and the actinides in our tests, it told rightly whether a magnet has a net moment or is an antiferromagnet in 29 of 41, and gave moments to 30 of 43 that have no magnetic order."}, "notes": ["The moments are spins alone, and a site's is that within a sphere whose radius is about 0.4 of its atom's shortest bond.", "The values leave out spin–orbit coupling.", "A real form can lie above another if it is made at high pressure or temperature. DFT can also misrank two forms, as r²SCAN puts rutile above anatase, and hcp Co above bcc.", "DFT can miss strong correlation in the 5f bands of uranium, so the real states at the Fermi level may be quite different.", "r²SCAN can give a metal moments that are too large, or that the real one lacks, and can choose the wrong order."], "caution": "Some of these results are doubtful; see the notes after them.", "values": {"magnetic_order": "antiferromagnetic", "kind_of_order_is_decided_in_this_method": true, "net_moment_μB_per_formula_unit": 0.0, "site_moments_μB": {"U": [0.1, -0.1]}, "list_of_orders": [{"order": "spins opposed in none of the U–U pairs at 2.80 Å, none at 3.39 Å and all at 3.49 Å (1.0 μB on U)", "energy_meV_per_magnetic_atom": -5.9}, {"order": "parallel spins (1.0 μB on U)", "energy_meV_per_magnetic_atom": 0}, {"order": "spins opposed in half of the U–U pairs at 2.80 Å, half at 3.39 Å and all at 3.49 Å (0.8 μB on U)", "energy_meV_per_magnetic_atom": 19.4}, {"order": "spins opposed in all of the U–U pairs at 2.80 Å, none at 3.39 Å and all at 3.49 Å (0.6 μB on U)", "energy_meV_per_magnetic_atom": 20}, {"order": "the ground state's order (spins opposed in half of the U–U pairs at 2.80 Å, all at 3.39 Å and none at 3.49 Å)", "energy_meV_per_magnetic_atom": 36}]}, "structure": {"cell": {"a": 4.555, "b": 5.1, "c": 9.73}, "sites": [["U", "8i", 0, 0, 0.3208], ["Mo", "4a", 0, 0, 0]], "relaxed_in": "r²SCAN", "starting_structure": "a measured one from the Crystallography Open Database"}, "ground_state": {"method": "r²SCAN", "program": "dft", "energy_above_hull_meV_per_atom": 88}, "notes_on_the_results": {"notes": ["By their coarse meshes of k-points, the list's energies can be several meV off.", "The crystal's relaxation began in space group I4/mmm with 3 atoms in the primitive cell, and didn't keep that symmetry.", "Another structure of this formula, one from Alexandria in space group P6/mmm, lies 43 meV per atom below the crystal.", "Spins are parallel out to 2.66 Å, and opposed in all of the U–U pairs at 2.90 Å and in all at 3.42 Å. The spins form alternating (010) layers, 2.6 Å apart. In the usual tetragonal axes of the undistorted crystal, they are (110) layers.", "This is the lowest state found from 11 collinear starts. The list's distances and energies, per U, are from rougher runs with fewer k-points, on the structure relaxed from parallel spins. With the two compared states relaxed and with the full k-points, this state lies 9.2 meV per U below parallel spins. The order that is lowest in the list ends 1.8 meV per U above this one. The list leaves out further states, from +22 up.", "This order ends lower than in the list, after a relaxation that strains the crystal by up to 6.0%."]}}